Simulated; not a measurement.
{"formula": "Ba2ZrTiS6", "space_group": "R-3m", "property": "phonon spectrum", "method": {"name": "harmonic phonons by finite displacements in r²SCAN", "program": "Our DFT code for the forces and phonopy 4.13 for the interpolation, with our own scripts for the force constants and sums", "known_error": "In our tests of r²SCAN, 11 of 136 crystals with a measured structure had an imaginary mode, and in 7 crystals whose lowest mode was at 20i to 73i cm⁻¹, VASP's lay within 9 cm⁻¹ of it."}, "notes": ["The force constants are from frozen waves at 4 distinct wavevectors, on a superlattice that is at least 13 Å across.", "The zone's boundary is listed only where a wave doubles the cell.", "The dispersion's lines are in the reciprocal axes of the conventional cell, and run from Γ up to the wave that doubles the primitive cell. A point with * is interpolated, which is least sure for the lowest branches, and can make a real mode imaginary. Without the LO–TO splitting, its longitudinal modes may be too low at ζ = 0, and any interpolated point is less sure.", "A negative frequency is an imaginary one.", "Wavevectors q are in the reciprocal axes of the conventional cell."], "caution": "Some of these results are doubtful; see the notes after them.", "values": {"has_imaginary_modes": true, "most_imaginary_frequency_cm-1": -76, "most_imaginary_at": "q = (0, 0, 3/2)", "highest_frequency_cm-1": 461, "optical_frequencies_at_gamma_cm-1": [-71, -71, -70, -70, -70, -25, 31, 31, 39, 43, 45, 48, 49, 50, 50, 54, 56, 56, 58, 58, 65, 65, 73, 111, 111, 132, 132, 159, 159, 168, 168, 170, 177, 192, 192, 207, 209, 209, 227, 227, 231, 231, 268, 278, 278, 283, 290, 290, 290, 290, 315, 325, 325, 356, 367, 428, 455], "frequencies_at_zone_boundary_cm-1": {"q = (0, 0, 3/2)": [-76, -76, -64, -29, -29, 5, 5, 23, 23, 23, 34, 36, 43, 47, 50, 50, 56, 56, 59, 59, 63, 63, 67, 71, 87, 87, 94, 100, 113, 113, 161, 161, 185, 185, 191, 191, 194, 201, 205, 205, 227, 227, 234, 234, 253, 256, 281, 281, 285, 285, 290, 290, 314, 325, 325, 339, 355, 375, 445, 456], "q = (1/2, 0, 1/2)": [-64, -12, 28, 30, 33, 35, 36, 37, 46, 47, 49, 51, 51, 52, 53, 58, 62, 64, 76, 80, 82, 97, 102, 108, 109, 109, 120, 120, 133, 151, 151, 159, 166, 169, 177, 187, 187, 202, 206, 212, 215, 226, 234, 240, 244, 251, 274, 280, 292, 297, 304, 311, 323, 326, 326, 331, 355, 396, 420, 444], "q = (0, 1/2, 1)": [-59, -58, -39, 18, 34, 37, 38, 40, 40, 46, 47, 50, 51, 53, 56, 56, 65, 68, 71, 79, 86, 88, 88, 99, 110, 118, 125, 134, 143, 150, 165, 166, 168, 171, 172, 174, 180, 186, 208, 212, 221, 231, 232, 234, 237, 261, 274, 276, 292, 297, 304, 310, 323, 325, 329, 331, 356, 396, 416, 444]}, "dispersion_cm-1": {"(ζ, 0, 0)": {"ζ = 0": [-71, -71, -70, -70, -70, -25, 0, 0, 0, 31, 31, 39, 43, 45, 48, 49, 50, 50, 54, 56, 56, 58, 58, 65, 65, 73, 111, 111, 132, 132, 159, 159, 168, 168, 170, 177, 192, 192, 207, 209, 209, 227, 227, 231, 231, 268, 278, 278, 283, 290, 290, 290, 290, 315, 325, 325, 356, 367, 428, 455], "ζ = 3/4*": [-70, -32, -28, -8, 11, 24, 32, 35, 37, 41, 43, 50, 51, 52, 53, 56, 58, 59, 61, 71, 73, 83, 86, 96, 96, 108, 110, 117, 118, 138, 154, 158, 173, 183, 184, 187, 188, 196, 204, 205, 222, 227, 231, 234, 245, 260, 280, 285, 288, 289, 295, 306, 308, 312, 325, 352, 356, 372, 423, 457], "ζ = 1*": [-74, -74, -65, -48, -48, 8, 8, 28, 28, 30, 32, 36, 43, 47, 50, 50, 57, 57, 58, 58, 64, 65, 65, 72, 74, 94, 94, 118, 118, 119, 160, 160, 181, 182, 182, 191, 191, 203, 206, 206, 228, 228, 231, 233, 233, 265, 280, 280, 287, 287, 290, 290, 300, 325, 325, 329, 356, 373, 439, 460], "ζ = 3/2": [-59, -58, -39, 18, 34, 37, 38, 40, 40, 46, 47, 50, 51, 53, 56, 56, 65, 68, 71, 79, 86, 88, 88, 99, 110, 118, 125, 134, 143, 150, 165, 166, 168, 171, 172, 174, 180, 186, 208, 212, 221, 231, 232, 234, 237, 261, 274, 276, 292, 297, 304, 310, 323, 325, 329, 331, 356, 396, 416, 444]}, "(ζ, ζ, 0)": {"ζ = 0": [-71, -71, -70, -70, -70, -25, 0, 0, 0, 31, 31, 39, 43, 45, 48, 49, 50, 50, 54, 56, 56, 58, 58, 65, 65, 73, 111, 111, 132, 132, 159, 159, 168, 168, 170, 177, 192, 192, 207, 209, 209, 227, 227, 231, 231, 268, 278, 278, 283, 290, 290, 290, 290, 315, 325, 325, 356, 367, 428, 455], "ζ = 1/3*": [-50, 18, 21, 31, 36, 37, 38, 40, 47, 48, 50, 54, 54, 58, 59, 63, 70, 74, 77, 77, 96, 98, 107, 108, 115, 118, 118, 128, 131, 137, 148, 160, 167, 175, 175, 179, 184, 192, 203, 210, 225, 229, 231, 236, 249, 251, 271, 281, 285, 292, 319, 319, 325, 326, 329, 340, 341, 407, 410, 442], "ζ = 1/2": [-59, -58, -39, 18, 34, 37, 38, 40, 40, 46, 47, 50, 51, 53, 56, 56, 65, 68, 71, 79, 86, 88, 88, 99, 110, 118, 125, 134, 143, 150, 165, 166, 168, 171, 172, 174, 180, 186, 208, 212, 221, 231, 232, 234, 237, 261, 274, 276, 292, 297, 304, 310, 323, 325, 329, 331, 356, 396, 416, 444]}, "(0, 0, ζ)": {"ζ = 0": [-71, -71, -70, -70, -70, -25, 0, 0, 0, 31, 31, 39, 43, 45, 48, 49, 50, 50, 54, 56, 56, 58, 58, 65, 65, 73, 111, 111, 132, 132, 159, 159, 168, 168, 170, 177, 192, 192, 207, 209, 209, 227, 227, 231, 231, 268, 278, 278, 283, 290, 290, 290, 290, 315, 325, 325, 356, 367, 428, 455], "ζ = 3/4*": [-73, -73, -67, -58, -58, 9, 9, 28, 29, 29, 36, 37, 43, 46, 50, 50, 57, 57, 57, 57, 62, 63, 65, 65, 73, 99, 99, 123, 123, 130, 158, 158, 159, 179, 179, 191, 191, 203, 207, 207, 216, 228, 228, 232, 232, 268, 279, 279, 288, 288, 290, 290, 290, 324, 325, 325, 356, 371, 435, 461], "ζ = 3/2": [-76, -76, -64, -29, -29, 5, 5, 23, 23, 23, 34, 36, 43, 47, 50, 50, 56, 56, 59, 59, 63, 63, 67, 71, 87, 87, 94, 100, 113, 113, 161, 161, 185, 185, 191, 191, 194, 201, 205, 205, 227, 227, 234, 234, 253, 256, 281, 281, 285, 285, 290, 290, 314, 325, 325, 339, 355, 375, 445, 456]}}, "density_of_states": {"bin_width_cm-1": 25, "percent_of_modes": [1, 13, 13, 7, 7, 4, 6, 7, 5, 7, 2, 7, 6, 3, 2, 1, 2, 1, 1], "percent_imaginary": 5.6}, "mean_frequency_cm-1": null, "zero_point_energy_meV_per_atom": null, "vibrational_entropy_J_per_K_mol_atoms": null, "isochoric_heat_capacity_J_per_K_mol_atoms": null}, "structure": {"cell": {"a": 6.932, "c": 35.149}, "sites": [["Ba", "6c", 0, 0, 0.1271], ["Ba", "6c", 0, 0, 0.2918], ["Zr", "6c", 0, 0, 0.4128], ["Ti", "3a", 0, 0, 0], ["Ti", "3b", 0, 0, 0.5], ["S", "18h", 0.1618, 0.8382, 0.0397], ["S", "18h", 0.1646, 0.8354, 0.459]], "relaxed_in": "r²SCAN", "starting_structure": "a calculated one from the Alexandria database"}, "ground_state": {"method": "r²SCAN", "program": "our DFT code", "energy_above_hull_meV_per_atom": 41, "magnetic_order": "none"}, "notes_on_the_results": {"notes": ["With so small a gap the electrons are smeared by 0.15 eV, as a metal's are, which can put some of them across it.", "The band gap in r²SCAN is too small for Born charges, so the LO–TO splitting is left out near Γ, and the top of each band of modes may be too low. So may the highest frequency, and any gap between the bands may be too wide or not be real.", "There are imaginary modes at 4 of the 4 wavevectors that were calculated. The lowest calculated mode is 76i cm⁻¹ at q = (0, 0, 3/2). It has 99% of its kinetic energy on S. S moves furthest. So the crystal would distort at 0 K, unless zero-point motion prevents it. Heat can make such a structure stable, which harmonic phonons can't show.", "The sums over the modes don't count as values, since they need every mode to be real. With every imaginary mode, which is 5.6% of all, taken as a real one of the same size, the sums over the zone give a mean frequency of 165 cm⁻¹, a zero-point energy of 30.7 meV per atom, and at 298 K an entropy of 38.9 and a heat capacity of 23.2 J/(K·mol of atoms).", "The remaining notes are on the crystal's structure and ground state.", "In r²SCAN, a gap as narrow as this crystal's is often half the real one, or less."]}, "run_times": {"this_property": ["Our DFT code, r²SCAN single point, 65 runs: from 14 s (20 atoms, 128 k-points) to 2.3 min (40 atoms, 64 k-points) on 16 vCPUs, summing to 66 min.", "phonopy, phonon spectrum and thermal properties from given force constants (20 atoms): 3 s on 4 vCPUs (Intel Xeon).", "phonopy, phonon density of states from given force constants (20 atoms): 2 s on 4 vCPUs (Intel Xeon).", "phonopy, phonon dispersion from given force constants (20 atoms): 1 s on 4 vCPUs (Intel Xeon).", "Together these used 18 vCPU-hours."]}}